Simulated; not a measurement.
{"formula": "GaAlAs2", "space_group": "I-42d", "property": "point defect", "of": {"defect": "interstitial Al"}, "method": {"name": "r²SCAN supercell at one k-point, searched from several starting structures in PBEsol, corrected for its size, and set against HSE06's band edges", "program": "VASP 6.6.1, with our DFT code for the band edges and the permittivity, and pydefect 0.10.1 for the correction"}, "notes": ["The remaining notes are on the crystal's structure and ground state.", "The gap in r²SCAN is typically 20 to 30% too narrow, by our tests."], "caution": "Some of these results are doubtful; see the notes after them.", "structure": {"cell": {"a": 5.672, "c": 11.349}, "sites": [["Ga", "4a", 0, 0, 0], ["Al", "4b", 0, 0, 0.5], ["As", "8d", 0.2501, 0.25, 0.125]], "relaxed_in": "r²SCAN", "starting_structure": "a calculated one from the Alexandria database"}, "values": {"host_band_gap_eV": 2.08, "stable_charges": [3, 1], "further_charges_may_be_stable": true, "transition_levels": [{"charges": "+3/+1", "above_valence_band_eV": 0.23, "below_conduction_band_eV": 1.85}], "formation_energy_with_fermi_level_at_valence_band_top_eV": {"+3": 1.14, "+2": 1.71, "+1": 1.6}, "formation_energy_with_fermi_level_in_mid_gap_eV": 2.63, "growth_for_these_energies": {"favours_the_defect": "most", "chemical_potentials_from_elements_at_0_K_eV": {"Al": -0.34}, "in_equilibrium_with": ["elemental Ga", "solid AlAs from the Materials Project", "solid GaAs from the Materials Project"]}, "opposite_growth": {"chemical_potentials_from_elements_at_0_K_eV": {"Al": -1.25}, "in_equilibrium_with": ["elemental As", "solid AlAs from the Materials Project"], "adds_to_formation_energy_eV": 0.91}, "capture_of_a_carrier": {"charge_before": 3, "captures": "electron", "zero_phonon_line_eV": 1.51, "relaxation_energy_eV": 0.07, "mean_phonon_energy_meV": null, "huang_rhys_factor": null, "classical_barrier_to_nonradiative_capture_eV": null, "emission_peak_if_radiative_eV": 1.44, "emission_width_at_300_K_eV": 0.14}}, "ground_state": {"method": "r²SCAN", "program": "our DFT code", "energy_above_hull_meV_per_atom": 4, "magnetic_order": "none"}, "notes_on_the_results": {"notes": ["Charges from +3 to +1 were calculated, in a supercell of 48 atoms whose images lie 10.6 Å apart. There, at one mean-value k-point, away from Γ, VASP relaxed 15 defect structures with PBEsol, and then, with r²SCAN, the best at each charge that the defect held. A relaxation stops, often at its first step in the second functional, once it is predicted to gain under 4 meV more in the first or 8 meV in the second, and that gain is counted. One that runs out of steps may have up to 50 meV left. The size correction (after Kumagai and Oba) uses a static permittivity of 11.7.", "Aligned by the mean electrostatic potential, HSE06's valence-band top lies 0.20 eV below r²SCAN's, and its conduction-band bottom 0.09 eV above r²SCAN's, whose gap is 1.79 eV with the supercell's settings. Unless it is said below, a deep level stays put while those edges move, so its depth changes by that edge's shift.", "The level (+3/+1) takes more than one electron at once (negative U), and there the charge +2 lies 0.34 eV higher.", "At a charge of +3, it has 4 As at 2.46 Å, 3 Al at 2.97 Å and 2 Ga at 2.98 Å. At a charge of +1, it has 4 As at 2.41 to 2.55 Å and 1 Ga at 2.61 Å, and one Ga atom has moved 2.5 Å away from it.", "These energies put the crystal 4 meV per atom above its competing phases of other formulas, which is within the functional's error, so it is taken as level with them, which narrows the chemical potentials' range or fixes them. From its element at 0 K, whatever else that would form, it costs 0.35 eV less.", "At a charge of +3 the defect can capture an electron from the conduction-band bottom, which frees 1.51 eV. The atoms then move, and give 0.07 eV to phonons, so the emission peaks at 1.44 eV. They relax too little within the cell for the phonons' energy to be told from noise, but by a classical estimate the band is 0.14 eV wide at half its height at 300 K. As it came, that energy is 29 meV, for a Huang–Rhys factor of 2.4, which is only for information. The two states' parabolas cross 7.2 eV up, which is the classical barrier to capture without light. Any error in HSE06's gap passes into these energies. This capture is at the level (+3/+2), 0.57 eV above the valence-band top and 1.51 eV below the conduction-band bottom. That isn't among the levels above, since the state at a charge of +2 misses being stable by 0.34 eV where it comes nearest. In that state, with one unpaired electron, it has 4 As at 2.50 Å, 3 Al at 2.94 Å and 3 Ga at 2.96 Å. With so little relaxation the barrier can't be told from noise either. In our tests in GaN, this method's emission peaks were 0.15 to 0.9 eV too low.", "No run was made at a negative charge, since the search stops where PBEsol shows no level of the defect's own for more electrons, so such a state isn't ruled out. That near the valence-band top, and at so high a charge, (+3/+1) may not lie in the gap at all, given the error of the correction for the cell's size. At charges of +3 and +1, six of the structures began with this Al exchanged with a nearby Ga. Low-lying results were relaxed at neighbouring charges too. The promising ones were relaxed with r²SCAN too, and were to count only where they lay over 0.05 eV below the best other structure. In VASP's runs with r²SCAN, those led to a lower structure than the rest of the search did, by 0.87 eV at +1. At +1 this Al has taken the place of one Ga, and lies 0.14 Å from that site. So the defect is there really Al on Ga's site, with an interstitial Ga 2.61 Å away. At +1 that Ga has 3 Al at 2.61 Å, 1 Ga at 2.62 Å and 6 As at 2.80 to 2.94 Å. No barrier between the forms was calculated, so a higher one may persist, with other levels. With a shallow or a trapped carrier, the defect keeps the form that it has at the charge which binds that carrier. Not every stable charge has that form, and a level between two forms holds only in equilibrium, since the atoms have to change places. At +2 a structure with this Al on Ga's site and one with it as an ordinary interstitial are about equally low, so which of them the defect takes is uncertain. Once this Al has the site of one Ga, and that atom lies about 4.4 Å away or more, the two are taken as separate defects, and aren't counted here. Those may together cost less.", "No charge more negative than +1 was calculated. The defect may rearrange again to take more carriers, so which of those are stable isn't known.", "These numbers aren't settled, and are only for information. With the Fermi level at the valence-band top, the formation energy came out at 3.65 eV at a charge of 0. Counted from the valence-band top, the runs put the level (+1/0) at 2.05 eV.", "The size correction reaches 1.8 eV, so the energy at a charge of +3 is less sure. Each charge's spin was chosen at a k-point that splits degenerate levels, and in PBEsol unless another came close there, so a higher one may be the true one. Only its likeliest places were calculated, so a lower one may have been missed. Only the nearest neighbours are listed, so longer bonds may be left out.", "Another form of this crystal is 1 meV per atom lower, so this one may be unstable to a distortion that this supercell can't hold."], "on_the_method": {"known_error": "This sort of defect wasn't checked systematically, but donors' levels deeper than 0.1 eV were 0.4 eV from measured ones on average, and anion vacancies' 0.6 eV; formation energies were 0.5 eV off for Schottky and Frenkel pairs, nearly all in halides, and a like calculation of neutral oxygen vacancies was 0.8 eV off."}}, "run_times": {"this_property": ["Our DFT code, r²SCAN single point (8 atoms, 75 k-points): 6 s on 4 vCPUs (AMD EPYC).", "Our DFT code, HSE06 single point with band energies (8 atoms, 75 k-points, bands at 3 k-points): 44 s on 16 vCPUs (AMD EPYC).", "Our DFT code, r²SCAN single point with band energies (8 atoms, 5×5×5 k-mesh, bands at 4 k-points): 7 s on 4 vCPUs (AMD EPYC).", "Our DFT code, r²SCAN DFPT Γ-point phonons, permittivity and Born charges with their ground state (8 atoms, 75 k-points, 7×7×7 k-mesh for the density and further k-points of its own for the field's response): 45 s on 16 vCPUs (AMD EPYC).", "pydefect, finite-size charge corrections, 22 runs: 2 to 4 s each on 4 vCPUs, summing to 53 s.", "Its runs, timed or not, include those on the perfect crystal, and any on an element, but not those behind its hull of competing phases."]}}